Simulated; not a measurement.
{"formula": "SrLa3Pd8", "space_group": "P3m1", "property": "optical response and colour of a metal", "method": {"name": "r²SCAN", "program": "dft", "known_error": "In our tests on 21 metals, its reflectance near 633 nm missed the measured one by 4 percentage points in the median, but by 19 to 28 in copper, TiN and AuAl₂, and in an earlier test by 38 in VN."}, "notes": ["The spectrum is that of independent particles, without local fields or spin–orbit coupling. The free electrons' damping isn't calculated, but taken as 0.1 eV. The transitions between bands are smeared by 0.1 eV, and their lifetimes, which would smooth peaks and dips, are left out.", "A reflectance is a flat surface's at normal incidence, and the colour is that of its mirror reflection in daylight. They and ε are means over polarisations. The film is free-standing and has that mean ε, and the sunlight is AM1.5G. The sphere is far smaller than the wavelength, and a value for a range is a mean over photon energy.", "r²SCAN misplaces the f levels of La, so the transitions from or to them are unreliable.", "The lowest plasmon is taken as the first energy at which ε₁ rises through zero with an ε₂ under 2, or under 5 if that zero is sharp. The strongest peak of energy loss can lie far higher. Over 8 eV ε₁ often grazes zero, so the plasmon can be many eV wide, and another zero could have counted. Its energy hasn't been tested against measurement."], "values": {"unscreened_plasma_energy_of_free_electrons_eV": 2.44, "polarisation_of_plasmon_and_onset": "none, as they are those of the mean ε", "lowest_plasmon_eV": 8.88, "interband_onset_eV": null, "reflectance_percent": {"450 nm": 52, "550 nm": 53, "633 nm": 53, "650 nm": 54}, "permittivity_at_633_nm": {"ε1": 1.2, "ε2": 21}, "interband_ε2": {"0.5 eV": 64, "0.75 eV": 42, "1 eV": 31, "1.25 eV": 31, "1.5 eV": 27, "2 eV": 21, "3 eV": 16, "5 eV": 7.8}, "colour_CIELAB": {"L*": 78, "a*": 0, "b*": 1, "C*": 1}, "sunlight_absorbed_by_an_opaque_piece_percent": 44, "daylight_through_a_10_nm_film_percent": 22, "width_of_hyperbolic_range_eV": 0.0, "absorption_of_a_small_sphere_in_water_um2_per_um3": {"400 to 700 nm": 14, "700 to 1350 nm": 4.9}, "mean_interband_ε2_from_800_to_2500_nm": 37}, "structure": {"cell": {"a": 5.53, "c": 9.122}, "sites": [["Sr", "1a", 0, 0, 0], ["La", "1a", 0, 0, 0.367], ["La", "1b", "1/3", "2/3", 0.5024], ["La", "1b", "1/3", "2/3", 0.8768], ["Pd", "1c", "2/3", "1/3", 0.4379], ["Pd", "1c", "2/3", "1/3", 0.9374], ["Pd", "3d", 0.4996, 0.5004, 0.1898], ["Pd", "3d", 0.8338, 0.1662, 0.6853]], "relaxed_in": "r²SCAN", "starting_structure": "a calculated one from the Alexandria database"}, "ground_state": {"method": "r²SCAN", "program": "dft", "energy_above_hull_meV_per_atom": 70, "magnetic_order": "none"}, "notes_on_the_results": {"notes": ["The free electrons' plasma energy is 2.44 eV (2.4 across c and 2.5 along c). The mean ε₁ first rises through zero at 0.50 eV, but with an ε₂ of 68 that is too damped to count as a plasmon. The lowest zero that is sharp, or has little loss, is the plasmon at 8.88 eV.", "The mean ε₂ of the transitions between bands is already over 1 at 0.3 eV, the lowest energy that is looked at, so no onset is given. A clear window, in which it stays under 1 just above the plasmon, is looked for only where the plasmon lies under 5 eV.", "At 633 nm, depending on the polarisation, it reflects 52% across c and 56% along c, a contrast of 4 points.", "The absorption of a small sphere of it in water has no strong, clear peak between 0.5 and 5 eV, but rises to 69 μm² per μm³ by 5 eV. The sphere's plasmon needs ε₁ near −3.5 and a small ε₂.", "From 2.00 eV to 2.59 eV, ε₁ is negative for one polarisation and positive for another, and that is the widest of several such stretches. But to count as hyperbolic it has to be larger in size than ε₂ in both, and no such range is 0.05 eV wide. Within that stretch it comes nearest at 2.24 eV, where ε is 3.5 + 19i across c and −3.8 + 21i along c."]}, "run_times": {"this_property": ["r²SCAN single point with independent-particle optics (12 atoms, 288 k-points, 247 bands, k·p interpolation between the k-points): 7.6 min on 4 vCPUs (Intel Xeon)."]}}